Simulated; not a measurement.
{"property": "capture of carriers at a defect's level", "host": "monoclinic HfO₂", "formula": "HfO2", "space_group": "P2_1/c", "defect": "F on a site of O next to an interstitial F", "symbol": "F_O–F_i", "level": "(0/-1)", "lies_on": "site 2 of O's 2 kinds (3 Hf at a mean 2.08 Å in the crystal)", "series": ["Capture at the levels of F_O–F_i in monoclinic HfO₂", "Capture at the (0/-1) level of F_O in monoclinic HfO₂, alone and with a neighbouring defect", "Capture at the (0/-1) level of F_i in monoclinic HfO₂, alone and with a neighbouring defect"], "method": "Every value is calculated by DFT, and not measured, in our plane-wave PAW DFT code. Each is under its method's name: the screened hybrid HSE06; DD-r²SCAN, which is r²SCAN with a share of 1/ε∞ = 0.22 of unscreened exact exchange; the middle-range hybrid HISS; or plain r²SCAN, whose gap is too narrow. The cell has 144 sites, on r²SCAN's lattice, with one mean-value k-point and smooth cutoffs centred on 510 eV (HSE06 and HISS) and 570 eV (DD-r²SCAN and r²SCAN). Each charge's start came from a search of many sites, shapes and spins in r²SCAN and HSE06, on an earlier build. HSE06 relaxed those starts. To find two states that a downhill path joins, one charge's structure is then given the other charge and relaxed. Each method relaxed both states at those spins, and followed each along the line through the minima, with closed shells kept unpolarised. Lower electronic states were searched for at both minima's structures, and not at the other points. The points take a looser SCF tolerance than the default, which moved a test's energy by under 0.2 meV. Where the carrier leaves its orbital on the defect, the difference of the two curves is extended as a straight line. Levels have Kumagai and Oba's correction (Phys. Rev. B 89, 195205), and count from that method's own band edges. The ions beyond the cell are added, as a second vibration that a point charge displaces, to the relaxation energies, Huang–Rhys factors, light, barriers and cross-sections. Cross-sections follow Alkauskas, Yan and Van de Walle (Phys. Rev. B 90, 075202), on each method's anharmonic curves. All take HSE06's electron–phonon coupling with the bands within 26 meV of the edge, uncorrected for the cell's charge, and a point charge's Sommerfeld factor at HSE06's harmonic mean mass. That analysis is by our own code. There is no spin–orbit coupling, dispersion term, vibrational entropy or narrowing of the gap by vibrations.", "lab_check": {"result": "This kind missed most of the marks that were set before it was compared with measurements. Only its levels passed. The figures are HSE06's, mostly for Si, Ge and GaN, and no gate oxide or silicon nitride was checked.", "levels": "Passed in HSE06 and DD-r²SCAN, and missed in the other two. 55 of 57 were found, and missed by 0.13 eV on average (10% of the gap), and by up to 0.67. DD-r²SCAN's missed by 0.13, HISS's by 0.18 and r²SCAN's by 0.28. Differences within a host missed by 0.14 eV, which is 90% of their mean size, though those over 0.2 eV had the right sign in 93% of pairs. The only three in oxides (Ga₂O₃ and ZnO) were all about 0.4 eV too shallow (34 to 71% of their depth). HSE06's gaps of GaN and AlN are 8% too narrow, and the other hybrids' 5 to 16% too wide. Oxides' gaps may be further off.", "relaxation_energies": "Missed. 20 were too large by 0.17 eV on average (53% of the measured mean), as an offset and not a factor, and the other hybrids' were larger still. In GaN about 0.07 eV of that comes from how the measured ones are defined. Changes within a host were good to 28%, and those over 0.1 eV had the right sign in 96% of pairs. Ten phonon energies were 37% too low, largely as they leave out the ions beyond the cell.", "light": "Missed. All 16 energies were too low, by 0.45 eV on average (17%; DD-r²SCAN's missed by 12% and HISS's by 11%) and by up to 1.3 in ZnO, though changes over 0.2 eV within a host all had the right sign. Ten widths in GaN were within 11% on average, but their order was unreliable.", "cross_sections": "Missed badly. 30 of 44 got a value. The 16 that release under three times their relaxation energy were off by a median factor of 10, and by up to 10⁵. The other 14 were off by a median factor of about 6,000, and by up to 10¹⁰ or more, nearly all too low, as were all 7 at attractive centres.", "barriers": "Missed. The cross-sections' own had a value for only 11, which missed by 0.02 eV on average, or as much as their size. Of the 16 classical barriers on the curves, 8 were under 0.1 eV, and the rest were 0.12 to 2.3 eV. So a high barrier or a small cross-section here doesn't show that the real capture is slow."}, "known_error": "A random sample, of 69 levels of 25 defects, was repeated in HSE06 in a cell about twice as large, at one k-point. In gaps over 2 eV the levels moved by 0.3% of the gap on average, the relaxation energies by 1.5% of their mean and the barriers by 5% of theirs. In narrower gaps those were 1.3%, 7% and 27%, the last mostly in a few cases. Cross-sections typically moved under twofold, but at worst by over 10⁵ (in Ge). By the later, fuller set of those repeats, about one in nine distances between the minima, and one in seven Huang–Rhys factors, moved by 10% or more. Searching 26 crossings in all coordinates changed their barriers by about 20% of their mean, and lowered 5 by over 0.1 eV. In a small cell, VASP's HSE06 repeated 172 sums of the two relaxation energies to 0.3% of their mean in the wider gaps, and to 0.5% in the narrower. In one more it ended in another electronic state, and was 55% higher. A barrier that rests on an extended curve is rough. Searching 61 defects again, with three times the random moves, found a lower state at 7 of their 183 stable charges (4%).", "definitions": "Q is the mass-weighted distance along the straight line from the higher charge's minimum (x = 0) to the lower's (x = 1). A charge's relaxation energy is its energy at the other's structure above its own minimum. Its phonon energy is from the cell's curvature along Q about that minimum, and its Huang–Rhys factor counts the phonons in its relaxation. A barrier on the curves is the least classical energy at which the two states meet, with the carrier at its band's edge. Tunnelling or a crossing off the line can make a real activation energy far lower, and a repulsive centre's field adds to it. Marcus's is (released − λ)²/4λ, for the mean relaxation energy λ, where the two are within twofold. A capture is inverted if it releases more than the final charge's relaxation energy. Light's energies are vertical ones, between the level and that band's edge. They're given where they lie in the gap and both charges keep the carrier on the defect, and don't show that it glows. A width is at half height, for a Gaussian. It takes one vibration along the line for all those in the cell, and so is narrower than they would give wherever soft and stiff ones both take part. A cross-section is for direct capture by many phonons alone, into one final structure, and is the coefficient over √(3kT/m), with the density-of-states mass. It leaves out capture through excited or hydrogen-like states, other vibrations, Auger capture and light, so a real one can be far larger. The carrier is taken to be in its band, though many oxides trap holes by themselves. A host's atom between the sites, with an empty site beside it, has sometimes just swung aside by about 1 Å, with its bonds whole. A small v is a vacancy.", "notes_with_values_in_HSE06_unless_they_name_another_method": ["In this host HSE06 traps a hole with no defect, about 0.11 eV from its band's edge. So a defect binds one only by as much as its level is deeper than that.", "Some of these results are doubtful; see the notes after them."], "band_gap_eV": {"HSE06": 5.72, "DD-r²SCAN": 6.58, "HISS": 6.58, "r²SCAN": 4.59}, "level_above_valence_band_eV": {"HSE06": 5.65, "DD-r²SCAN": 6.16, "HISS": 6.42, "r²SCAN": 4.77}, "distance_between_the_minima_u½Å": {"HSE06": 2.56, "DD-r²SCAN": 2.67, "HISS": 2.6, "r²SCAN": 2.18}, "longest_move_of_an_atom_Å": {"HSE06": 0.17, "DD-r²SCAN": 0.17, "HISS": 0.16, "r²SCAN": 0.15}, "part_of_each_relaxation_energy_from_ions_beyond_the_cell_eV": 0.28, "states": [{"charge": 0, "net_spin_μB": 0, "structure_in_HSE06": "One F lies 0.83 Å from a 3-fold site of O, with 3 Hf at 2.19 to 2.32 Å, 1 F at 2.21 Å and 5 O at 2.37 to 2.60 Å. One F lies between the sites, with 1 F at 2.21 Å, 3 Hf at 2.24 to 2.46 Å and 7 O at 2.36 to 2.86 Å. Those two atoms are 2.21 Å apart.", "relaxation_energy_eV": {"HSE06": 0.98, "DD-r²SCAN": 1.06, "HISS": 1.06, "r²SCAN": 0.79}, "phonon_energy_meV": {"HSE06": 30, "DD-r²SCAN": 30, "HISS": 31, "r²SCAN": 30}, "Huang_Rhys_factor": {"HSE06": 27.0, "DD-r²SCAN": 29.0, "HISS": 29.0, "r²SCAN": 21.0}}, {"charge": -1, "net_spin_μB": 1, "structure_in_HSE06": "One F lies 0.81 Å from a 3-fold site of O, with 3 Hf at 2.18 to 2.30 Å, 1 F at 2.23 Å and 6 O at 2.39 to 2.83 Å. One F lies between the sites, with 3 Hf at 2.19 to 2.65 Å, 1 F at 2.23 Å and 7 O at 2.36 to 2.82 Å. Those two atoms are 2.23 Å apart.", "relaxation_is_a_rough_one_from_an_extended_curve_in": "HSE06, DD-r²SCAN, HISS and r²SCAN", "relaxation_energy_eV": {"HSE06": 0.76, "DD-r²SCAN": 0.86, "HISS": 0.88, "r²SCAN": 0.63}, "phonon_energy_meV": {"HSE06": 26, "DD-r²SCAN": 27, "HISS": 28, "r²SCAN": 21}, "Huang_Rhys_factor": {"HSE06": 22.0, "DD-r²SCAN": 25.0, "HISS": 25.0, "r²SCAN": 20.0}}], "electron_capture": {"reaction": "F_O–F_i(0) + e⁻ → F_O–F_i(-1)", "centre": "neutral", "energy_released_eV": {"HSE06": 0.07, "DD-r²SCAN": 0.42, "HISS": 0.16, "r²SCAN": -0.19}, "barrier_rests_on_an_extended_curve_in": "HSE06, DD-r²SCAN, HISS and r²SCAN", "barrier_on_the_curves_eV": {"DD-r²SCAN": 0.06}, "Marcus's_barrier_eV": {"HSE06": 0.19, "DD-r²SCAN": 0.08, "HISS": 0.17, "r²SCAN": 0.28}, "absorbed_light_that_frees_the_carrier_eV": {"HSE06": 1.05, "DD-r²SCAN": 1.48, "HISS": 1.22, "r²SCAN": 0.61}, "direct_multiphonon_cross_section_at_300_K_cm²": {"HSE06": 6.3e-17, "DD-r²SCAN": 5.7e-15, "HISS": 1.2e-16, "r²SCAN": 4.6e-19}, "its_range_among_the_hybrids_in_decades": 2.0, "in_HSE06": {"coupling_eV_per_u½Å": 0.052, "coupling_taken_at": "F_O–F_i(-1)", "Sommerfeld_factor_at_300_K": 1.0, "coefficient_at_300_K_cm³_per_s": 5.9e-10, "cross_section_cm²": {"150 K": 2.7e-18, "450 K": 2.5e-16}, "its_activation_energy_near_300_K_eV": 0.1}}, "hole_capture": {"reaction": "F_O–F_i(-1) + h⁺ → F_O–F_i(0)", "centre": "attractive", "energy_released_eV": {"HSE06": 5.65, "DD-r²SCAN": 6.16, "HISS": 6.42, "r²SCAN": 4.77}, "barrier_on_the_curves_eV": {"HSE06": "over 2.5", "DD-r²SCAN": "over 2.5", "HISS": "over 2.5", "r²SCAN": "over 2.5"}, "Marcus's_barrier_eV": {"HSE06": "over 2.5", "DD-r²SCAN": "over 2.5", "HISS": "over 2.5", "r²SCAN": "over 2.5"}, "emitted_light_eV": {"HSE06": 4.67, "DD-r²SCAN": 5.1, "HISS": 5.36, "r²SCAN": 3.98}, "its_width_at_0_K_eV": {"HSE06": 0.52, "DD-r²SCAN": 0.53, "HISS": 0.53, "r²SCAN": 0.5}, "doubts_on_the_cross_section": "In HSE06 the capture releases over three times its relaxation energy, where one vibration gives far too little, and other routes usually take over. The coupling along the line is very weak, as it is where symmetry forbids it, so other vibrations, or a band just past the edge, may carry the capture. An attractive centre often captures much faster through its hydrogen-like states.", "direct_multiphonon_cross_section_at_300_K_cm²": {"HSE06": "under 1e-24", "DD-r²SCAN": "under 1e-24", "HISS": "under 1e-24", "r²SCAN": "under 1e-24"}, "in_HSE06": {"coupling_eV_per_u½Å": 0.0034, "coupling_taken_at": "F_O–F_i(-1)", "Sommerfeld_factor_at_300_K": 15.0}}, "agreement_between_methods": {"the_level_lies": {"in the gap's upper half": "HSE06, DD-r²SCAN and HISS", "outside the gap": "r²SCAN"}, "the_lower_barrier_on_the_curves_is": {"the electron's": "HSE06, DD-r²SCAN, HISS and r²SCAN"}, "the_electron's_capture_is": {"not inverted": "HSE06, DD-r²SCAN, HISS and r²SCAN"}, "the_hole's_capture_is": {"inverted": "HSE06, DD-r²SCAN, HISS and r²SCAN"}, "range_of_λ_among_the_hybrids_as_percent_of_its_mean": 10}, "atoms_in_HSE06": {"orbital_that_takes_the_carrier": "By Löwdin's projections at x = 0.5 and one k-point, which can make like atoms differ, it has 33% on Hf2 (mostly d), 18% on Hf6 (mostly d) and 7% on Hf7 (mostly d), and 15% on the half of the atoms that is furthest from the defect.", "bonds_and_near_distances_that_change_most_Å_from_0_to_-1": ["Hf2–Hf6 3.45 → 3.26", "Hf2–F2 2.464 → 2.646", "Hf5–O10 2.273 → 2.140", "Hf2–O3 2.042 → 2.114", "O6–Hf2 2.297 → 2.226", "O9–Hf2 2.098 → 2.159", "Hf3–F2 2.295 → 2.235"], "columns": "atom | place at x = 0, in Å from the defect's middle | move to x = 1, in Å | moments at x = 0 and 1, in μB | Bader charges likewise", "nearest_atoms": ["F1 | 0.45 -0.59 -0.82 | -0.01 0.01 0.02 | 0.00 0.01 | -0.81 -0.81", "F2 | -0.45 0.59 0.82 | -0.09 -0.03 0.04 | 0.00 0.00 | -0.82 -0.81", "Hf1 | -1.09 -1.52 0.43 | 0.00 0.00 0.01 | 0.00 0.00 | 2.81 2.80", "Hf2 | 1.79 1.10 -0.07 | 0.10 -0.05 0.00 | 0.00 0.33 | 2.80 2.55", "Hf3 | -1.47 0.65 2.87 | -0.01 -0.01 0.01 | 0.00 0.00 | 2.79 2.78", "Hf4 | -0.69 0.66 -2.40 | 0.03 0.01 0.02 | 0.00 0.01 | 2.77 2.77", "O1 | -0.48 -1.11 2.45 | -0.04 -0.03 0.03 | 0.00 0.00 | -1.35 -1.35", "O2 | 0.56 -0.75 -3.18 | 0.00 -0.01 0.01 | 0.00 0.00 | -1.34 -1.34", "O3 | 0.73 2.74 0.55 | 0.00 -0.03 0.01 | 0.00 0.01 | -1.34 -1.35", "O4 | -2.23 2.17 1.53 | -0.01 0.00 0.01 | 0.00 0.00 | -1.40 -1.40", "O5 | -2.72 -0.41 1.31 | -0.04 -0.01 0.01 | 0.00 0.00 | -1.40 -1.40", "O6 | 2.93 -0.45 -1.32 | -0.01 0.00 -0.02 | 0.00 0.02 | -1.40 -1.41", "O7 | 0.60 -2.63 0.69 | -0.03 -0.02 0.01 | 0.00 0.00 | -1.35 -1.35", "O8 | -2.10 -0.43 -1.28 | 0.00 0.00 0.00 | 0.00 0.00 | -1.41 -1.41", "O9 | 1.00 1.70 -1.92 | 0.04 -0.01 -0.03 | 0.00 0.01 | -1.36 -1.37", "O10 | 2.40 -0.40 1.30 | -0.14 -0.06 0.07 | 0.00 0.05 | -1.41 -1.46", "Hf5 | 1.36 -1.98 2.56 | -0.01 0.00 0.01 | 0.00 0.02 | 2.76 2.75", "Hf6 | 4.01 -1.50 0.31 | -0.04 0.08 0.03 | 0.00 0.21 | 2.77 2.62", "Hf7 | 3.57 0.65 2.93 | -0.02 0.01 -0.03 | 0.00 0.09 | 2.77 2.72", "O11 | 5.20 0.00 -0.40 | 0.07 -0.04 -0.07 | 0.00 0.03 | -1.36 -1.37"]}, "curves_in_HSE06": {"columns": "x | Q in u½Å | the cell's energy in eV above its own minimum, of F_O–F_i(0) | of F_O–F_i(-1). Brackets mark a point that the curve leaves out, as one charge's electrons are changing their state there or before it, and a dash one that wasn't obtained.", "points": ["-1.94 | -4.97 | 2.608 | (2.703)", "-1.43 | -3.66 | 1.403 | (1.532)", "-0.94 | -2.40 | 0.600 | (0.758)", "-0.45 | -1.15 | 0.139 | (0.321)", "0.00 | 0.00 | 0.000 | (0.196)", "0.25 | 0.64 | 0.043 | (0.196)", "0.50 | 1.28 | 0.173 | 0.111", "0.75 | 1.92 | 0.392 | 0.031", "1.00 | 2.56 | 0.700 | 0.000", "1.54 | 3.95 | 1.685 | 0.175", "1.99 | 5.09 | 2.834 | 0.621", "2.45 | 6.28 | 4.359 | 1.415", "2.93 | 7.49 | 6.280 | 2.614"]}, "host_crystal": {"primitive_cell_Å": ["5.1136 0.0000 -0.0068", "0.0000 5.1816 0.0000", "-0.8647 0.0000 5.2237"], "supercell_matrix": [[-1, 2, -1], [1, 2, 1], [2, -1, -1]], "nearest_image_Å": 12.4, "means_over_directions_in_r²SCAN": {"optical_permittivity": 4.55, "static_permittivity": 17.6, "mean_longitudinal_optical_phonon_meV": 83}, "masses_of_one_band_and_valley_in_HSE06": {"electron": {"density_of_states": 1.6, "harmonic_mean": 1.3}, "hole": {"density_of_states": 3.1, "harmonic_mean": 2.7}}}, "notes_on_the_results": {"notes_with_values_in_HSE06_unless_they_name_another_method": ["In r²SCAN the level lies outside the gap, so one of the two charges would give up its carrier to a band."]}, "run_times": ["HSE06 relaxation and search for lower electronic states in our DFT code, 3 runs (145 atoms): 29 to 34 s each on one H100.", "HSE06 in our DFT code: both charges' relaxations, the points of both curves, and the searches for lower electronic states (145 atoms): 249 s on one H100.", "HSE06 relaxation of the perfect supercell, and band edges in the primitive cell, in our DFT code (144 atoms): 19 s on one H200.", "HSE06 electron–phonon couplings with the band edges in our DFT code (145 atoms): 112 s on one H100.", "DD-r²SCAN in our DFT code: both charges' relaxations, the points of both curves, and the searches for lower electronic states (145 atoms): 330 s on one H100.", "DD-r²SCAN relaxation of the perfect supercell, and band edges in the primitive cell, in our DFT code (144 atoms): 26 s on one H200.", "HISS in our DFT code: both charges' relaxations, the points of both curves, and the searches for lower electronic states (145 atoms): 318 s on one H100.", "HISS relaxation of the perfect supercell, and band edges in the primitive cell, in our DFT code (144 atoms): 49 s on one H200.", "r²SCAN in our DFT code: both charges' relaxations, the points of both curves, and the searches for lower electronic states (145 atoms): 1,703 s on 32 vCPUs (AMD EPYC 9755).", "r²SCAN relaxation of the perfect supercell, and band edges in the primitive cell, in our DFT code (144 atoms): 21 s on 32 vCPUs (AMD EPYC)."]}